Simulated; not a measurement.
{"formula": "Y8Ru3Pt2", "space_group": "Cmmm", "property": "Bader charges", "method": {"name": "r²SCAN, with Bader's analysis of the density", "program": "our DFT code", "known_error": "In our tests on over 100 crystals, our DFT code's and VASP's mean charges of an element differed by 0.01 e in the median, and by about 0.3 e at most, in perchlorates, where our DFT code's match a calculation with all the electrons."}, "notes": ["Sites are numbered by element in the order of the structure's list, and are given only where an element's atoms differ by 0.05 e or more.", "A Bader charge is not an oxidation state: in a salt it's usually smaller, and in an alloy it also counts how the atoms share the space.", "Our own script averages the atoms' charges, and gives any maximum of the density on a bond between two like atoms of a non-metal or metalloid to those atoms.", "Electrons between the atoms, as in an electride, count as an atom's unless the density has a maximum there.", "The values leave out spin–orbit coupling."], "structure": {"cell": {"a": 9.641, "b": 13.674, "c": 4.823}, "sites": [["Y", "4i", 0, 0.1193, 0], ["Y", "4i", 0, 0.3785, 0], ["Y", "8q", 0.2499, 0.1197, 0.5], ["Ru", "2c", 0.5, 0, 0.5], ["Ru", "4g", 0.2512, 0, 0], ["Pt", "4j", 0, 0.2504, 0.5]], "relaxed_in": "r²SCAN", "starting_structure": "a calculated one from the Alexandria database"}, "values": {"mean_charges_e": {"Y": 1.47, "Ru": -2.23, "Pt": -2.52}, "charges_of_unlike_sites_e": {"Ru1": -1.64, "Ru2": -2.53}, "mean_basin_volumes_Å3": {"Y": 17.7, "Ru": 32.3, "Pt": 39.7}}, "ground_state": {"method": "r²SCAN", "program": "our DFT code", "energy_above_hull_meV_per_atom": 23, "magnetic_order": "none"}, "run_times": {"this_property": ["Our DFT code, r²SCAN single point with Bader charges (13 atoms, 250 k-points): 16 s on 16 vCPUs (AMD EPYC)."]}}